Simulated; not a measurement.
{"formula": "Ba3Dy2P4S16", "space_group": "Pbcn", "property": "relaxed structure and ground state", "method": {"name": "r²SCAN+D3", "program": "our DFT code", "in_general": "The crystal is relaxed with density functional theory in our DFT code, a plane-wave PAW code, using r²SCAN+D3, with spin. That is r²SCAN, a meta-GGA functional, with the D3(BJ) correction for dispersion forces. DFT starts from a learned potential's guess (PET-MAD or PET-OMat) where that lies near the starting structure, and from the starting structure too where the guess goes far. A few collinear magnetic orders are tried wherever a moment survives, and the relaxation keeps the starting symmetry unless such an order lowers it. All this is at 0 K, for perfectly ordered crystals, without zero-point energy, spin–orbit coupling or a Hubbard U. D3 adds an attraction between pairs of atoms, whose strength goes by their elements and their numbers of neighbours. It is used with Becke–Johnson damping and without its three-body term. D4 has one, but its pair terms differ too, since they depend on charges and have other fitted numbers. In the binding between layers, chains or molecules, that difference outweighed the triples in about half of 38 crystals that we compared. For some elements the pairs' strength can change abruptly with the number of neighbours, which put steps of up to 75 meV per atom in the energies of their measured crystals as we scaled the cells. Such steps turned up with Cr, Mn, Fe, Co, Ni, Ge, Mo, Tc, Ru, Pd, In, Sn, W, Re, Tl and Pb, though seldom with some of them.", "caveats": ["Holding 4f in the core leaves false steps in formation energy. Beyond La's own error against measurement, our sesquioxides in plain r²SCAN are bound too weakly by 0.4 eV for each Pr, 0.25 for Nd and 0.1 for Sm, and too strongly by up to 0.1 for Tb to Er and 0.2 for Tm.", "The steps are smaller in alloys. The energy above competing phases mostly cancels these steps. A frozen 4f shell overstates the lanthanides' contraction. In our r²SCAN tests against measured cells, insulators' volumes were typically 2% too large with Pr or Nd and 1 to 2% too small with Dy to Tm, against 0.5% too large with Y, La or Lu.", "Our PAW files hold the 4f electrons of Dy in the core, as those of a trivalent ion, so its 4f moments and levels are left out unless a method treats that shell by name."]}, "notes": ["Dy is calculated as trivalent, with its 4f electrons held in the core, so their moment and levels are left out. Its PAW file is pslibrary's, regenerated by Quantum ESPRESSO 7.5's atomic code with an added f projector that was set by agreement with VASP.", "Holding 4f in the core leaves false steps in formation energy. Beyond La's own error against measurement, our sesquioxides in plain r²SCAN are bound too weakly by 0.4 eV for each Pr, 0.25 for Nd and 0.1 for Sm, and too strongly by up to 0.1 for Tb to Er and 0.2 for Tm. Gd's and Lu's, with 4f in the valence, are 0.15 and 0.2 too weak on that scale. The steps are smaller in alloys. The energy above competing phases mostly cancels these steps. A frozen 4f shell overstates the lanthanides' contraction. In our r²SCAN tests against measured cells, insulators' volumes were typically 2% too large with Pr or Nd and 1 to 2% too small with Dy to Tm, against 0.5% too large with Y, La or Lu."], "values": {"volume_Å3_per_atom": 24.61, "density_g_per_cm3": 3.71, "formation_energy_eV_per_atom": -1.403, "band_gap_eV": 2.71, "least_direct_gap_eV": 2.72, "magnetic_order_without_4f_moments": "none"}, "structure": {"cell": {"a": 19.087, "b": 10.24, "c": 12.593}, "sites": [["Ba", "4c", 0, 0.1187, 0.25], ["Ba", "8d", 0.2278, 0.213, 0.6122], ["Dy", "8d", 0.0737, 0.3711, 0.8877], ["P", "8d", 0.1029, 0.4954, 0.1398], ["P", "8d", 0.1309, 0.0599, 0.9526], ["S", "8d", 0.016, 0.3873, 0.0994], ["S", "8d", 0.0315, 0.1182, 0.9153], ["S", "8d", 0.0688, 0.3186, 0.6692], ["S", "8d", 0.1465, 0.0676, 0.1146], ["S", "8d", 0.1499, 0.1199, 0.3954], ["S", "8d", 0.1526, 0.4337, 0.2704], ["S", "8d", 0.1686, 0.4951, 0.514], ["S", "8d", 0.1925, 0.2061, 0.887]], "relaxed_in": "r²SCAN+D3", "starting_structure": "a measured one from the Crystallography Open Database", "before_relaxation": {"space_group": "Pbcn", "cell": {"a": 19.112, "b": 10.265, "c": 12.602}, "sites": [["Ba", "4c", 0, 0.1194, 0.25], ["Ba", "8d", 0.2277, 0.2107, 0.6114], ["Dy", "8d", 0.0734, 0.3718, 0.887], ["P", "8d", 0.1025, 0.495, 0.1398], ["P", "8d", 0.1312, 0.0615, 0.9513], ["S", "8d", 0.0157, 0.3867, 0.0996], ["S", "8d", 0.0315, 0.1185, 0.9146], ["S", "8d", 0.0692, 0.3189, 0.6683], ["S", "8d", 0.1469, 0.0691, 0.1131], ["S", "8d", 0.1502, 0.1175, 0.3944], ["S", "8d", 0.1525, 0.433, 0.2695], ["S", "8d", 0.1681, 0.4938, 0.514], ["S", "8d", 0.1925, 0.207, 0.8854]]}}, "measured": ["The calculation began from the structure of COD 4000670 (Klawitter et al., Chemistry of Materials, 2005, doi:10.1021/cm051860n)."], "notes_on_the_results": {"notes": ["Relaxed Ba₃Dy₂P₄S₁₆: space group Pbcn, 100 atoms in the primitive cell, 24.61 Å³ per atom, 3.71 g/cm³", "Neighbours: Ba1 has 8 S at 3.25 to 3.40 Å [distorted BaS₈ cube]. Ba2 has 9 S at 3.23 to 3.53 Å. Dy has 8 S at 2.73 to 3.01 Å. P1 and P2 have 4 S at 2.00 to 2.07 Å. S1 and S3 have 1 P at 2.05 to 2.06 Å, 2 Dy at 2.80 to 3.01 Å and 1 Ba at 3.30 to 3.35 Å. S2 and S6 have 1 P at 2.00 to 2.04 Å, 1 Dy at 2.73 to 2.91 Å and 1 Ba at 3.25 to 3.38 Å. S4 has 1 P at 2.06 Å and 3 Ba (1 at 3.27, 1 at 3.29 and 1 at 3.32 Å). S5 has 1 P at 2.01 Å and 2 Ba at 3.25 and 3.40 Å. S7 and S8 have 1 P at 2.02 to 2.07 Å, 1 Dy at 2.77 to 2.83 Å and 2 Ba at 3.23 to 3.53 Å. The shortest Ba–P distance is 3.84 Å.", "Formation energy: −1.403 eV per atom, from bcc Ba (space group Im-3m), hcp Dy (space group P6_3/mmc, with weak ferromagnetic 5d moments in r²SCAN+D3), black P (space group Cmce; measured enthalpies usually start from red P or else from white P, which lies higher) and orthorhombic S₈ (space group Fddd).", "Magnetism: no moments survive from a start with parallel spins. Dy's 4f moment is left out, since its 4f electrons are held in the core.", "Band gap (r²SCAN+D3): 2.71 eV, indirect, from Γ to a point near k = (0.03, 0.27, 0.26). At their nearest, the two edges' k-points lie 0.21 Å⁻¹ apart. The least direct gap is 2.72 eV, at a point near k = (0, 0, 0.17). Here k is in the reciprocal axes of the conventional cell."]}, "run_times": {"this_calculation": ["The learned potential PET-OMat, first guess at the structure, which DFT may not use (100 atoms): 16 s on 4 vCPUs (AMD EPYC).", "Our DFT code, r²SCAN+D3 single point, 2 runs (100 atoms): 78 s (4 k-points, spin-polarised) and 2.5 min (18 k-points) on 16 vCPUs (Intel Xeon).", "Our DFT code, r²SCAN+D3 relaxation (100 atoms, 4 k-points, 7 steps): 83 s on 16 vCPUs (AMD EPYC).", "Our DFT code, r²SCAN+D3 single point with band energies, 3 runs (100 atoms, 4 k-points): from 77 s (bands at 17 k-points) to 1.9 min (bands at 20 k-points) on 16 vCPUs, summing to 5.0 min.", "s-dftd3, D3 dispersion energies at several volumes (100 atoms): 2 s on 4 vCPUs (AMD EPYC).", "Together these used 2.7 vCPU-hours."]}}